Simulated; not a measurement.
{"formula": "SiO2", "space_group": "I-43m", "property": "refractive index and optical absorption", "method": {"name": "r²SCAN by independent particles, moved to HSE06's gap, without excitons, local fields, phonons or spin–orbit coupling", "program": "dft", "known_error": "In our tests on 54 crystals with direct gaps over 1.2 eV, it missed the refractive index measured below the gap by 3% on average, while Abbe numbers were about a quarter too high, and absorption near the edge was often only half the measured."}, "notes": ["The onsets share the error of HSE06's gap. In our tests on 19 crystals other than halides to which it gave over 6 eV, HSE06 missed the measured gap, mostly an edge of absorption, by 0.65 eV on average, and was usually too narrow.", "The remaining notes are on the crystal's structure and ground state.", "The gap in r²SCAN is typically 20 to 30% too narrow, by our tests."], "caution": "The crystal's structure or ground state is in some doubt; see the notes after the results.", "structure": {"cell": {"a": 8.774}, "sites": [["Si", "12d", 0.25, 0.5, 0], ["O", "24g", 0.1452, 0.1452, 0.4597]], "relaxed_in": "r²SCAN", "starting_structure": "a calculated one from the Materials Project"}, "values": {"refractive_index_at_long_wavelengths": 1.37, "electronic_permittivity": 1.89, "refractive_index_at_589_nm": 1.38, "abbe_number": 87, "onset_of_direct_absorption_at_1_per_μm_eV": 8.98, "onset_above_band_gap_eV": 1.49, "onset_of_direct_absorption_at_10_per_μm_eV": 9.56, "direct_absorption_at_589_nm_per_μm": 0, "efficiency_of_an_ideal_solar_cell_0.5_μm_thick_by_direct_absorption_percent": 0.0}, "measured": ["Measured on SiO2 (amorphous): electronic permittivity 2.1.", "Measured on SiO2 (amorphous): electronic permittivity 2.15 (high-frequency dielectric constant).", "Measured on SiO2 (phase not stated): electronic permittivity 2.3 (square of refractive index).", "Measured on SiO2 (quartz): refractive index 1.544 (at 589 nm, single tabulated index).", "Measured on SiO2 (quartz): refractive index 1.544 (at 589 nm, uniaxial crystal).", "Measured on SiO2 (quartz, P3121): refractive index 1.553 (at 589.3 nm, 293 K)."], "ground_state": {"method": "r²SCAN", "program": "dft", "energy_above_hull_meV_per_atom": 16, "magnetic_order": "none"}, "notes_on_the_results": {"notes": ["Every transition is moved up by 0.98 eV, which makes the least direct gap 7.66 eV, as in HSE06. The band gap in HSE06 is 7.49 eV, and without phonons nothing is absorbed between the two.", "The transition across r²SCAN's least direct gap, at Γ, is forbidden or nearly so: its Kane energy 2|p|²/m is under 0.01 eV. The first transition at that point whose mean Kane energy is 1 eV or more lies 1.70 eV higher.", "Direct absorption that is under 1 per μm, but can still matter in a thick piece, begins at the least direct gap of 7.66 eV.", "Up to 15 eV, the mean ε₂, smoothed, has peaks of 3.9 at 11.8 eV and 1.7 at 14.8 eV.", "The remaining notes are on the crystal's structure and ground state.", "The crystal lies 16 meV per atom above another structure of this formula, a measured one (COD 9005017) in space group P3_221."]}, "run_times": {"this_property": ["HSE06 single point with band energies (18 atoms, 3×3×3 k-mesh, bands at 3 k-points): 26 s on 16 vCPUs (AMD EPYC).", "r²SCAN single point with independent-particle optics, 2 runs (18 atoms, 4×4×4 k-mesh): 12 s (1 k-point for the optics, 48 empty bands) and 94 s (77 empty bands) on 4 vCPUs (AMD EPYC).", "Together these used 14 vCPU-minutes."]}}